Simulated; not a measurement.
{"formula": "SiS2", "space_group": "P2_1/c", "property": "point defect", "of": {"defect": "F on S's site", "site": ["S", "4e", 0.2521, 0.1412, 0.4903]}, "method": {"name": "r²SCAN+rVV10 supercell at one k-point, searched from several starting structures in PBEsol, corrected for its size, and set against HSE06's band edges", "program": "VASP 6.6.1, with our DFT code for the band edges and the permittivity, and pydefect 0.10.1 for the correction", "known_error": "Twenty donors' levels were 0.15 eV from measured ones on average, but the seven deeper than 0.1 eV were 0.4 off and the worst 1.4; formation energies were 0.5 eV off for Schottky and Frenkel pairs, nearly all in halides, and a like calculation of neutral oxygen vacancies was 0.8 eV off."}, "notes": ["Charges from +1 to −1 were calculated, in a supercell of 48 atoms whose images lie 10.8 Å apart. There, at one mean-value k-point, away from Γ, VASP relaxed eleven defect structures with PBEsol, and then, with r²SCAN+rVV10, the best at each charge that the defect held. A relaxation stops, often at its first step in the second functional, once it is predicted to gain under 4 meV more in the first or 8 meV in the second, and that gain is counted. One that runs out of steps may have up to 50 meV left. The size correction (after Kumagai and Oba) uses a static permittivity of 4.1 to 6.7 by axis. Of two sites it is on the one that is lowest at a charge of +1, by 0.11 eV in PBEsol. Its other charges were started only there, and on another site its levels may differ.", "The remaining notes are on the crystal's structure and ground state.", "The gap in r²SCAN+rVV10 is typically 20 to 30% too narrow, by our tests."], "caution": "Some of these results are doubtful; see the notes after them.", "structure": {"cell": {"a": 6.192, "b": 7.814, "c": 5.843, "beta": 103.78}, "sites": [["Si", "4e", 0.1223, 0.1352, 0.1171], ["S", "4e", 0.2286, 0.6065, 0.5115], ["S", "4e", 0.2521, 0.1412, 0.4903]], "relaxed_in": "r²SCAN+rVV10", "starting_structure": "a calculated one from the Materials Project"}, "values": {"host_band_gap_eV": 4.08, "stable_charges": [1, 0, -1], "transition_levels": [{"charges": "+1/0", "above_valence_band_eV": 2.12, "below_conduction_band_eV": 1.96}, {"charges": "0/-1", "above_valence_band_eV": 2.55, "below_conduction_band_eV": 1.53}], "formation_energy_with_fermi_level_at_valence_band_top_eV": {"+1": -0.31, "0": 1.81, "-1": 4.36}, "formation_energy_with_fermi_level_in_mid_gap_eV": 1.73, "growth_for_these_energies": {"favours_the_defect": "most", "chemical_potentials_from_elements_at_0_K_eV": {"F": -4.25, "S": -1.13}, "in_equilibrium_with": ["elemental Si", "solid SiF₄ from the Materials Project"]}, "unpaired_electrons": {"+1": 0, "0": 1, "-1": 0}, "capture_of_a_carrier": {"charge_before": 0, "captures": "hole", "zero_phonon_line_eV": 2.12, "relaxation_energy_eV": 1.07, "mean_phonon_energy_meV": 32, "huang_rhys_factor": 32.9, "classical_barrier_to_nonradiative_capture_eV": 0.26, "emission_peak_if_radiative_eV": 1.05, "emission_width_at_300_K_eV": 0.59}}, "ground_state": {"method": "r²SCAN+rVV10", "program": "our DFT code", "energy_above_hull_meV_per_atom": 0, "magnetic_order": "none"}, "notes_on_the_results": {"notes": ["Aligned by the mean electrostatic potential, HSE06's valence-band top lies 0.45 eV below r²SCAN+rVV10's, and its conduction-band bottom 0.25 eV above r²SCAN+rVV10's, whose gap is 3.38 eV with the supercell's settings. Unless it is said below, a deep level stays put while those edges move, so its depth changes by that edge's shift.", "At a charge of +1, it has 2 Si at 1.84 Å, where S had 2 Si at 2.13 Å, and lies 0.8 Å off the site. At a charge of 0, with one unpaired electron and 51% of the atoms' spin on one Si, it has 1 Si at 1.61 Å, where S had 2 Si at 2.13 Å (of which 1 Si is now 2.79 Å away), and lies 0.7 Å off the site. At a charge of −1, it has 1 Si at 1.68 Å, where S had 2 Si at 2.13 Å (of which 1 Si is now 2.74 Å away), and lies 1.6 Å off the site.", "At a charge of 0 the defect can capture a hole from the valence-band top, which frees 2.12 eV. The atoms then move, by 7.5 amu^½ Å in mass-weighted distance, and give 1.07 eV to phonons, so the emission peaks at 1.05 eV. Of that relaxation, 0.07 eV is the correction for the cell's size, mostly for the ions' polarisation beyond it. The motion and its forces are only those within the cell. By the forces that set off that motion, the phonons' mean energy is 32 meV, and so the Huang–Rhys factor is 33. That makes the band 0.44 eV wide at half its height in the cold, and 0.59 eV at 300 K. The two states' parabolas cross 0.26 eV up, which is the classical barrier to capture without light. Any error in HSE06's gap passes into these energies. Stiff modes rule the phonons' mean energy, so the Huang–Rhys factor is a lower bound. In our tests in GaN, this method's emission peaks were 0.15 to 0.9 eV too low.", "F₂ is taken as no richer than at 1000 K and 1 bar, and all else is at 0 K. With the Fermi level less than 0.31 eV above the valence-band top its energy is below zero, so it would form until it had pushed the Fermi level back.", "Only the nearest neighbours are listed, so longer bonds may be left out. HSE06 often makes so wide a gap too narrow, by a few tenths of an eV or, in the widest, by over 2 eV, so levels may lie further from one edge or both than is given, and one just inside the true gap may be missed. The edges' error also passes into the formation energies of charged states, and of those with a shallow or localised carrier."]}, "run_times": {"this_property": ["Our DFT code, r²SCAN single point, 2 runs (12 atoms): 7 s (36 k-points) and 8 s (150 k-points) on 4 vCPUs.", "Our DFT code, r²SCAN single point with band energies, 3 runs (12 atoms): from 8 s (36 k-points, bands at 20 k-points) to 20 s (36 k-points, bands at 109 k-points) on 4 vCPUs (Intel Xeon), summing to 38 s.", "Our DFT code, HSE06 single point with band energies (12 atoms, 20 k-points, bands at 5 k-points): 48 s on 16 vCPUs (AMD EPYC).", "Our DFT code, r²SCAN DFPT Γ-point phonons, permittivity and Born charges with their ground state (12 atoms, 36 k-points, further k-points of its own for the field's response): 50 s on 4 vCPUs (Intel Xeon 6975P-C).", "pydefect, finite-size charge corrections, 12 runs: 2 to 3 s each on 4 vCPUs, summing to 25 s.", "Its runs, timed or not, include those on the perfect crystal, and any on an element, but not those behind its hull of competing phases."]}}